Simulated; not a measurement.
{"formula": "Ni7Ir3", "space_group": "C2/m", "property": "orbital make-up of the electronic states", "method": {"name": "r²SCAN, with Löwdin's projections of the states", "program": "our DFT code", "known_error": "In our tests on 61 crystals, our DFT code and VASP agreed within 0.05 eV on a centre and 1 point on a share nine times in ten, but another choice of orbitals often changes a share by 10 to 60% of itself, and typically moves a centre by 0.1 eV, or by 0.3 for an early metal's d and 0.7 for a metal's p."}, "notes": ["Our DFT code projects the states on free atoms' orbitals, made orthogonal by Löwdin's method, and our own script averages over energy, so counts and shares are approximate.", "A shell's centre is the mean energy of the middle 80% of its filled states, over all its element's atoms, and its marks are the means around their 10% and 90% points. Its count includes its share of the bonds, so a formally empty shell has one too.", "Energies are from the Fermi level, and states are counted down to −12 eV. A shell may have gaps between its marks, so its centre is a mean and needn't be a level. Weight in a distant band can pull a mark far out, and the centre too.", "Densities of states are of both spins, and are converged to about 5%, except beside narrow peaks and in dips. Those at the Fermi level are averaged over about 0.1 eV, so beside a steep edge they take in its tail.", "The rest of the states lies in shells that aren't named, such as most elements' outer s, or in no orbital, as between the atoms. Most metals' empty p shells aren't projected on, so their neighbours' counts and shares take in part of that weight.", "These states are calculated without spin–orbit coupling, which would split Ir 5d.", "The remaining notes are on the crystal's structure and ground state.", "The magnetic orders were compared without spin–orbit coupling, which is strong on Ir, and can change which is lowest.", "r²SCAN can give a metal moments that are too large, or that the real one lacks, and can choose the wrong order."], "structure": {"cell": {"a": 13.015, "b": 3.624, "c": 5.121, "beta": 101}, "sites": [["Ni", "2a", 0, 0, 0], ["Ni", "4i", 0.1992, 0, 0.5971], ["Ni", "4i", 0.4015, 0, 0.1999], ["Ni", "4i", 0.4028, 0, 0.7014], ["Ir", "2c", 0, 0, 0.5], ["Ir", "4i", 0.1994, 0, 0.1064]], "relaxed_in": "r²SCAN", "starting_structure": "a calculated one from the Alexandria database"}, "values": {"filled_shells": {"Ni 3d": {"electrons_per_atom": 8.7, "centre_eV": -2.4, "lower_mark_eV": -4.6, "upper_mark_eV": -0.7}, "Ir 5d": {"electrons_per_atom": 8.1, "centre_eV": -3.52, "lower_mark_eV": -5.9, "upper_mark_eV": -0.6}}, "states_at_the_fermi_level_per_eV_per_atom": 1.22, "mean_states_per_eV_per_atom_in_ranges_from_the_fermi_level": {"−1.5 to 0 eV": 1.52, "−0.3 to 0 eV": 1.15, "0 to 0.3 eV": 1.22, "0 to 1.5 eV": 0.78}, "shares_at_the_fermi_level_percent": {"Ni 3d": 67, "Ir 5d": 27, "the rest": 6}, "states_at_the_fermi_level_per_eV_per_atom_of_its_element": {"Ni 3d": 1.17, "Ir 5d": 1.09}}, "ground_state": {"method": "r²SCAN", "program": "our DFT code", "energy_above_hull_meV_per_atom": 50, "magnetic_order": "ferromagnetic"}, "notes_on_the_results": {"notes": ["Within 1.5 eV of the Fermi level the density of states, per eV and atom and averaged over about 0.1 eV, is highest (1.98) at the lower end of that range. Within 1.5 eV of the Fermi level it is lowest (0.29) at the upper end of that range."]}, "run_times": {"this_property": ["Our DFT code, r²SCAN single point with density of states (10 atoms, 700 k-points, 4,693-point k-mesh for the density of states, spin-polarised): 3.1 min on 16 vCPUs (AMD EPYC)."]}}